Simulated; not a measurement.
{"property": "capture of carriers at a defect's level", "host": "wurtzite ZnO", "formula": "ZnO", "space_group": "P6_3mc", "defect": "Cu on a site of Zn next to an interstitial Li", "symbol": "Cu_Zn–Li_i", "level": "(+1/0)", "method": "Every value is calculated by DFT, and not measured, in our plane-wave PAW DFT code. Each is under its method's name: the screened hybrid HSE06; DD-r²SCAN, which is r²SCAN with a share of 1/ε∞ = 0.229 of unscreened exact exchange; the middle-range hybrid HISS; or plain r²SCAN, whose gap is too narrow. The cell has 140 sites, on r²SCAN's lattice, with one mean-value k-point and smooth cutoffs centred on 510 eV (HSE06 and HISS) and 540 eV (DD-r²SCAN and r²SCAN). Each charge's start came from a search of many sites, shapes and spins in r²SCAN and HSE06, on an earlier build. HSE06 relaxed those starts. To find two states that a downhill path joins, one charge's structure is then given the other charge and relaxed. Each method relaxed both states at those spins, and followed each along the line through the minima, with closed shells kept unpolarised. Lower electronic states were searched for at both minima's structures, and not at the other points. The points take a looser SCF tolerance than the default, which moved a test's energy by under 0.2 meV. Where the carrier leaves its orbital on the defect, the difference of the two curves is extended as a straight line. Levels have Kumagai and Oba's correction (Phys. Rev. B 89, 195205), and count from that method's own band edges. The ions beyond the cell are added, as a second vibration that a point charge displaces, to the relaxation energies, Huang–Rhys factors, light, barriers and cross-sections. Cross-sections follow Alkauskas, Yan and Van de Walle (Phys. Rev. B 90, 075202), on each method's anharmonic curves. All take HSE06's electron–phonon coupling with the bands within 26 meV of the edge, uncorrected for the cell's charge, and a point charge's Sommerfeld factor at HSE06's harmonic mean mass. That analysis is by our own code. There is no spin–orbit coupling, dispersion term, vibrational entropy or narrowing of the gap by vibrations.", "lab_check": {"result": "This kind missed most of the marks that were set before it was compared with measurements. Only its levels passed. The figures are HSE06's, mostly for Si, Ge and GaN, and no gate oxide or silicon nitride was checked.", "levels": "Passed in HSE06 and DD-r²SCAN, and missed in the other two. 55 of 57 were found, and missed by 0.13 eV on average (10% of the gap), and by up to 0.67. DD-r²SCAN's missed by 0.13, HISS's by 0.18 and r²SCAN's by 0.28. Differences within a host missed by 0.14 eV, which is 90% of their mean size, though those over 0.2 eV had the right sign in 93% of pairs. The only three in oxides (Ga₂O₃ and ZnO) were all about 0.4 eV too shallow (34 to 71% of their depth). HSE06's gaps of GaN and AlN are 8% too narrow, and the other hybrids' 5 to 16% too wide. Oxides' gaps may be further off.", "relaxation_energies": "Missed. 20 were too large by 0.17 eV on average (53% of the measured mean), as an offset and not a factor, and the other hybrids' were larger still. In GaN about 0.07 eV of that comes from how the measured ones are defined. Changes within a host were good to 28%, and those over 0.1 eV had the right sign in 96% of pairs. Ten phonon energies were 37% too low, largely as they leave out the ions beyond the cell.", "light": "Missed. All 16 energies were too low, by 0.45 eV on average (17%; DD-r²SCAN's missed by 12% and HISS's by 11%) and by up to 1.3 in ZnO, though changes over 0.2 eV within a host all had the right sign. Ten widths in GaN were within 11% on average, but their order was unreliable.", "cross_sections": "Missed badly. 30 of 44 got a value. The 16 that release under three times their relaxation energy were off by a median factor of 10, and by up to 10⁵. The other 14 were off by a median factor of about 6,000, and by up to 10¹⁰ or more, nearly all too low, as were all 7 at attractive centres.", "barriers": "Missed. The cross-sections' own had a value for only 11, which missed by 0.02 eV on average, or as much as their size. Of the 16 classical barriers on the curves, 8 were under 0.1 eV, and the rest were 0.12 to 2.3 eV. So a high barrier or a small cross-section here doesn't show that the real capture is slow."}, "known_error": "A random sample, of 69 levels of 25 defects, was repeated in HSE06 in a cell about twice as large, at one k-point. In gaps over 2 eV the levels moved by 0.3% of the gap on average, the relaxation energies by 1.5% of their mean and the barriers by 5% of theirs. In narrower gaps those were 1.3%, 7% and 27%, the last mostly in a few cases. Cross-sections typically moved under twofold, but at worst by over 10⁵ (in Ge). By the later, fuller set of those repeats, about one in nine distances between the minima, and one in seven Huang–Rhys factors, moved by 10% or more. Searching 26 crossings in all coordinates changed their barriers by about 20% of their mean, and lowered 5 by over 0.1 eV. In a small cell, VASP's HSE06 repeated 172 sums of the two relaxation energies to 0.3% of their mean in the wider gaps, and to 0.5% in the narrower. In one more it ended in another electronic state, and was 55% higher. A barrier that rests on an extended curve is rough. Searching 61 defects again, with three times the random moves, found a lower state at 7 of their 183 stable charges (4%).", "definitions": "Q is the mass-weighted distance along the straight line from the higher charge's minimum (x = 0) to the lower's (x = 1). A charge's relaxation energy is its energy at the other's structure above its own minimum. Its phonon energy is from the cell's curvature along Q about that minimum, and its Huang–Rhys factor counts the phonons in its relaxation. A barrier on the curves is the least classical energy at which the two states meet, with the carrier at its band's edge. Tunnelling or a crossing off the line can make a real activation energy far lower, and a repulsive centre's field adds to it. Marcus's is (released − λ)²/4λ, for the mean relaxation energy λ, where the two are within twofold. A capture is inverted if it releases more than the final charge's relaxation energy. Light's energies are vertical ones, between the level and that band's edge. They're given where they lie in the gap and both charges keep the carrier on the defect, and don't show that it glows. A width is at half height, for a Gaussian. It takes one vibration along the line for all those in the cell, and so is narrower than they would give wherever soft and stiff ones both take part. A cross-section is for direct capture by many phonons alone, into one final structure, and is the coefficient over √(3kT/m), with the density-of-states mass. It leaves out capture through excited or hydrogen-like states, other vibrations, Auger capture and light, so a real one can be far larger. The carrier is taken to be in its band, though many oxides trap holes by themselves. A host's atom between the sites, with an empty site beside it, has sometimes just swung aside by about 1 Å, with its bonds whole. A small v is a vacancy.", "notes_with_values_in_HSE06_unless_they_name_another_method": ["Some of these results are doubtful; see the notes after them."], "band_gap_eV": {"HSE06": 2.54, "DD-r²SCAN": 3.35, "HISS": 3.46, "r²SCAN": 1.26}, "level_above_valence_band_eV": {"HSE06": 1.32, "DD-r²SCAN": 1.88, "HISS": 1.75, "r²SCAN": 0.4}, "distance_between_the_minima_u½Å": {"HSE06": 6.09, "DD-r²SCAN": 6.75, "HISS": 6.61, "r²SCAN": 6.13}, "longest_move_of_an_atom_Å": {"HSE06": 0.65, "DD-r²SCAN": 0.75, "HISS": 0.73, "r²SCAN": 0.64}, "part_of_each_relaxation_energy_from_ions_beyond_the_cell_eV": 0.21, "states": [{"charge": 1, "net_spin_μB": 1, "structure_in_HSE06": "One Cu lies 0.85 Å from a 4-fold site of Zn, with 3 O at 1.82 to 1.92 Å and 1 Li at 2.13 Å. One Li lies between the sites, with 4 O at 1.79 to 2.02 Å, 1 Cu at 2.13 Å and 3 Zn at 2.32 to 2.48 Å. Those two atoms are 2.13 Å apart.", "relaxation_is_a_rough_one_from_an_extended_curve_in": "r²SCAN", "relaxation_energy_eV": {"HSE06": 1.08, "DD-r²SCAN": 1.18, "HISS": 1.25, "r²SCAN": 0.8}, "phonon_energy_meV": {"HSE06": 29, "DD-r²SCAN": 31, "HISS": 32, "r²SCAN": 25}, "Huang_Rhys_factor": {"HSE06": 33.0, "DD-r²SCAN": 35.0, "HISS": 36.0, "r²SCAN": 26.0}}, {"charge": 0, "net_spin_μB": 0, "structure_in_HSE06": "One Cu lies between the sites, with 2 O at 1.81 to 1.85 Å, 1 Li at 2.19 Å and 3 Zn at 2.44 to 2.74 Å. One Li lies between the sites, with 4 O at 1.85 to 2.18 Å, 1 Cu at 2.19 Å and 3 Zn at 2.43 to 2.62 Å. A 4-fold site of Zn is empty, 1.03 Å from the Cu and 1.24 Å from the Li. Those two atoms are 2.19 Å apart.", "relaxation_energy_eV": {"HSE06": 1.11, "DD-r²SCAN": 1.17, "HISS": 1.23, "r²SCAN": 0.89}, "phonon_energy_meV": {"HSE06": 16, "DD-r²SCAN": 17, "HISS": 18, "r²SCAN": 15}, "Huang_Rhys_factor": {"HSE06": 58.0, "DD-r²SCAN": 59.0, "HISS": 61.0, "r²SCAN": 48.0}}], "electron_capture": {"reaction": "Cu_Zn–Li_i(+1) + e⁻ → Cu_Zn–Li_i(0)", "centre": "attractive", "energy_released_eV": {"HSE06": 1.22, "DD-r²SCAN": 1.47, "HISS": 1.71, "r²SCAN": 0.86}, "barrier_on_the_curves_eV": {"HSE06": 0.01, "DD-r²SCAN": 0.06, "r²SCAN": 0.0}, "Marcus's_barrier_eV": {"HSE06": 0.0, "DD-r²SCAN": 0.02, "HISS": 0.04, "r²SCAN": 0.0}, "emitted_light_eV": {"HSE06": 0.11, "DD-r²SCAN": 0.3, "HISS": 0.48}, "its_width_at_0_K_eV": {"HISS": 0.35}, "absorbed_light_that_frees_the_carrier_eV": {"HSE06": 2.3, "DD-r²SCAN": 2.65, "HISS": 2.96}, "direct_multiphonon_cross_section_at_300_K_cm²": {"HSE06": 1.2e-13, "DD-r²SCAN": 3.9e-14, "HISS": 5.6e-15, "r²SCAN": 1.7e-13}, "its_range_among_the_hybrids_in_decades": 1.3, "in_HSE06": {"coupling_eV_per_u½Å": 0.018, "coupling_taken_at": "Cu_Zn–Li_i(0)", "Sommerfeld_factor_at_300_K": 8.9, "coefficient_at_300_K_cm³_per_s": 2.9e-06, "cross_section_cm²": {"150 K": 2.6e-13, "450 K": 7.8e-14}, "its_activation_energy_near_300_K_eV": -0.03}}, "hole_capture": {"reaction": "Cu_Zn–Li_i(0) + h⁺ → Cu_Zn–Li_i(+1)", "centre": "neutral", "energy_released_eV": {"HSE06": 1.32, "DD-r²SCAN": 1.88, "HISS": 1.75, "r²SCAN": 0.4}, "barrier_rests_on_an_extended_curve_in": "r²SCAN", "barrier_on_the_curves_eV": {"HSE06": 0.04, "r²SCAN": 0.08}, "Marcus's_barrier_eV": {"HSE06": 0.01, "DD-r²SCAN": 0.1, "HISS": 0.05, "r²SCAN": 0.06}, "emitted_light_eV": {"HSE06": 0.24, "DD-r²SCAN": 0.7, "HISS": 0.5}, "its_width_at_0_K_eV": {"DD-r²SCAN": 0.32, "HISS": 0.33}, "absorbed_light_that_frees_the_carrier_eV": {"HSE06": 2.43, "DD-r²SCAN": 3.05, "HISS": 2.98}, "doubts_on_the_cross_section": "With the coupling at Cu_Zn–Li_i(0) instead, HSE06 gives 2.1e-16 cm².", "direct_multiphonon_cross_section_at_300_K_cm²": {"HSE06": 1.3e-14, "DD-r²SCAN": 3.5e-17, "HISS": 9.1e-16, "r²SCAN": 1.8e-15}, "its_range_among_the_hybrids_in_decades": 2.6, "in_HSE06": {"coupling_eV_per_u½Å": 0.016, "coupling_taken_at": "Cu_Zn–Li_i(+1)", "Sommerfeld_factor_at_300_K": 1.0, "coefficient_at_300_K_cm³_per_s": 1.2e-07, "cross_section_cm²": {"150 K": 1.5e-14, "450 K": 1.3e-14}, "its_activation_energy_near_300_K_eV": 0.0}}, "agreement_between_methods": {"the_level_lies": {"in the gap's upper half": "HSE06, DD-r²SCAN and HISS", "in the gap's lower half": "r²SCAN"}, "the_lower_barrier_on_the_curves_is": {"neither, within 0.05 eV or both too high": "HSE06 and HISS", "the electron's": "DD-r²SCAN and r²SCAN"}, "the_electron's_capture_is": {"inverted": "HSE06, DD-r²SCAN and HISS", "not inverted": "r²SCAN"}, "the_hole's_capture_is": {"inverted": "HSE06, DD-r²SCAN and HISS", "not inverted": "r²SCAN"}, "range_of_λ_among_the_hybrids_as_percent_of_its_mean": 12}, "atoms_in_HSE06": {"orbital_that_takes_the_carrier": "By Löwdin's projections at x = 0.5 and one k-point, which can make like atoms differ, it has 62% on Cu1 (mostly d), 11% on O5 (mostly p), 8% on O2 (mostly p) and 5% on O4 (mostly p), and 1% on the half of the atoms that is furthest from the defect.", "bonds_and_near_distances_that_change_most_Å_from_+1_to_0": ["O5–Cu1 1.922 → 2.798", "Zn5–Cu1 3.236 → 2.739", "Zn4–Cu1 2.778 → 2.439", "O4–Li1 2.024 → 2.180", "O5–Li1 1.991 → 1.849", "Zn3–Li1 2.476 → 2.617"], "columns": "atom | place at x = 0, in Å from the defect's middle | move to x = 1, in Å | moments at x = 0 and 1, in μB | Bader charges likewise", "nearest_atoms": ["Cu1 | 0.37 0.25 0.97 | -0.51 0.36 0.17 | 0.70 0.00 | 1.11 0.58", "Li1 | -0.37 -0.25 -0.97 | 0.23 -0.13 0.15 | 0.00 0.00 | 0.86 0.87", "O1 | -1.83 -1.08 -0.38 | 0.05 0.00 0.02 | 0.00 0.00 | -1.36 -1.35", "O2 | -0.09 -0.10 2.69 | -0.05 0.00 0.11 | 0.08 0.00 | -1.26 -1.27", "O3 | -0.20 -0.14 -2.79 | 0.06 -0.03 0.02 | 0.00 0.00 | -1.35 -1.35", "O4 | -0.08 1.62 -0.25 | -0.06 0.12 -0.06 | 0.08 0.00 | -1.29 -1.29", "O5 | 1.35 -0.90 -0.22 | 0.15 -0.18 -0.14 | 0.09 0.00 | -1.29 -1.35", "Zn1 | -1.97 -1.17 -2.36 | 0.09 0.04 0.04 | 0.00 0.00 | 1.28 1.28", "Zn2 | 1.53 -1.05 -2.31 | 0.08 -0.07 -0.02 | 0.00 0.00 | 1.29 1.28", "Zn3 | -0.12 1.81 -2.32 | -0.02 -0.04 0.01 | 0.00 0.00 | 1.30 1.30", "Zn4 | -0.15 1.86 3.17 | 0.01 0.04 0.04 | 0.01 0.00 | 1.29 1.27", "Zn5 | -1.73 2.64 0.40 | -0.03 0.05 0.01 | 0.01 0.00 | 1.31 1.30"]}, "curves_in_HSE06": {"columns": "x | Q in u½Å | the cell's energy in eV above its own minimum, of Cu_Zn–Li_i(+1) | of Cu_Zn–Li_i(0). Brackets mark a point that the curve leaves out, as one charge's electrons are changing their state there or before it, and a dash one that wasn't obtained.", "points": ["-0.54 | -3.29 | 2.673 | (4.232)", "-0.44 | -2.67 | 1.457 | (2.971)", "-0.32 | -1.94 | 0.623 | 2.038", "-0.25 | -1.54 | 0.348 | 1.684", "0.00 | 0.00 | 0.000 | 0.898", "0.17 | 1.01 | 0.071 | 0.618", "0.33 | 2.03 | 0.215 | 0.411", "0.50 | 3.04 | 0.377 | 0.247", "0.67 | 4.06 | 0.538 | 0.117", "0.83 | 5.07 | 0.700 | 0.031", "1.00 | 6.09 | 0.872 | 0.000", "1.36 | 8.26 | 1.345 | 0.169", "1.67 | 10.14 | 1.943 | 0.613", "1.99 | 12.14 | (2.828) | 1.392", "2.36 | 14.34 | – | 2.580"]}, "host_crystal": {"primitive_cell_Å": ["3.2354 0.0000 0.0000", "-1.6177 2.8020 0.0000", "0.0000 0.0000 5.2115"], "supercell_matrix": [[2, 4, -1], [1, -3, -1], [-4, -3, -1]], "nearest_image_Å": 12.4, "means_over_directions_in_r²SCAN": {"optical_permittivity": 4.36, "static_permittivity": 9.08, "mean_longitudinal_optical_phonon_meV": 70}, "masses_of_one_band_and_valley_in_HSE06": {"electron": {"density_of_states": 0.25, "harmonic_mean": 0.25}, "hole": {"density_of_states": 1.7, "harmonic_mean": 0.7}}}, "notes_on_the_results": {"notes_with_values_in_HSE06_unless_they_name_another_method": ["This Cu_Zn–Li_i(+1) lies 0.35 eV above the lowest that was found at that charge, and so is metastable. The level between the two charges' lowest states is at 1.68 eV from the valence band's edge.", "In Cu_Zn–Li_i(0), Cu has left its site.", "In HSE06, DD-r²SCAN, HISS and r²SCAN an atom moves by over 0.6 Å, so one straight vibration describes the change only roughly."]}, "run_times": ["HSE06 relaxation and search for lower electronic states in our DFT code, 4 runs (141 atoms): 24 to 53 s each on one H100.", "HSE06 in our DFT code: both charges' relaxations, the points of both curves, and the searches for lower electronic states (141 atoms): 192 s on one H100.", "HSE06 relaxation of the perfect supercell, and band edges in the primitive cell, in our DFT code (140 atoms): 13 s on one H200.", "HSE06 electron–phonon couplings with the band edges in our DFT code (141 atoms): 114 s on one H100.", "DD-r²SCAN in our DFT code: both charges' relaxations, the points of both curves, and the searches for lower electronic states (141 atoms): 302 s on one H100.", "DD-r²SCAN relaxation of the perfect supercell, and band edges in the primitive cell, in our DFT code (140 atoms): 17 s on one H200.", "HISS in our DFT code: both charges' relaxations, the points of both curves, and the searches for lower electronic states (141 atoms): 306 s on one H100.", "HISS relaxation of the perfect supercell, and band edges in the primitive cell, in our DFT code (140 atoms): 26 s on one H200.", "r²SCAN in our DFT code: both charges' relaxations, the points of both curves, and the searches for lower electronic states (141 atoms): 1,126 s on 32 vCPUs (AMD EPYC 9755).", "r²SCAN relaxation of the perfect supercell, and band edges in the primitive cell, in our DFT code (140 atoms): 12 s on 32 vCPUs (AMD EPYC)."]}